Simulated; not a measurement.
{"film": "amorphous In–Ga oxide (In:Ga = 2:1)", "defect": "one H in an oxygen vacancy", "method": "Plane-wave PAW DFT in VASP 6.6.1, with the potentials In_d, Ga_d_GW, Zn, O and H, at 450 eV, in a periodic amorphous cell of about 72 metal atoms, made self-consistent at the one k-point (¼, ¼, ¼). Each run begins with a rough one in PBEsol, which in a charged cell gives a BRMIX warning, as it starts from neutral atoms. Every run is a single point at a structure that r²SCAN relaxed in our DFT code, in a cell that a learned potential had quenched. A defect's structure is a minimum from a search about one site. It needn't be the lowest there, nor its charge the stable one. The cell has one defect for about 100 O, and a uniform background cancels any charge. Its O are matched to the perfect film's by the least movement, which also names any vacant site, and a distance from the defect is from the nearest of that site and its H. r²SCAN and LAK are meta-GGAs, and HSE06 is a screened hybrid. A quadrupole coupling, as NMR sees it, is C_Q = eQV_zz/h, where V_zz is the largest principal value in size of the electric field gradient at the nucleus, with the atoms at rest and no spin. η is that tensor's asymmetry, from 0 to 1, and near 1 the sign of C_Q means little. Q is 2.85783 for ²H, −25.58 for ¹⁷O, 772 for ¹¹⁵In, 107 for ⁷¹Ga and 122 for ⁶⁷Zn, in mb (Pyykkö, Mol. Phys. 116, 1328, 2018), the last good to 8%. The cores are frozen, so their polarisation is left out. The atoms described are any H, any hydroxyl's O, the nearest metal to any H on metal and, where electrons are trapped, the nearby metal or pair of metals whose spheres gain most s electrons in r²SCAN. Beside an H, those must also match the metals that hold the electrons in our DFT code. If that leaves no O or no metal, the most changed one is added, which is that within 4 Å whose 1s level the defect moves most, up or down. In, Ga and Zn count as bonded to O within 2.65, 2.35 and 2.5 Å, and to H within 2.45, 2.2 and 2.25, and H to O within 1.3.", "film's_making": "The film is modelled by 8 cubic, periodic and stoichiometric cells of 180 atoms, with no surface and no hydrogen of their own. A learned potential cooled each from a melt, at 10 K/ps from 1,900 to 700 K, at no pressure. r²SCAN relaxed the cells to zero pressure, though a cube keeps a shear stress of about 1 GPa, and aged them: it put a vacancy (neutral, and +2) or a proton at each O, or a hydride beside each metal atom, relaxed, undid that and relaxed again, and kept any form that was over 0.04 eV lower with no O–O or metal–metal bond. A wider search can still find lower ones. A sputtered or ALD film isn't made so, and its structure may differ.", "known_errors": "Against PySCF's r²SCAN with all electrons in 11 small molecules, the gradients at In, Ga and Zn were on average 10 to 12% too small with the usual potentials, and 2 to 4% with semicore ones, which free the next s and p shells. With either they were about 4% too small at O, and 3% too large at H. In four cells of amorphous InGaZnO₄, semicore potentials raised In's by 10%, Ga's by 9% and Zn's by 4%. No value here is corrected for that. In five defects' cells with the usual potentials, a cutoff of 600 eV or four k-points moved an element's in r²SCAN by under 1% on average. No larger cell was tried, and no second code has repeated a film.", "lab_check": "Against seven measured couplings of Zn, Ga and O in crystalline oxides and hydroxides, r²SCAN's median miss was 20%, which misses our bar of 15%, LAK's 20% and HSE06's 18%. r²SCAN's were 20 to 26% too small at three Ga, 43% at the one Zn, and up to 17% too large at three O. With semicore potentials, which we tried afterwards, its median miss was 18%. We found none at In or H, or in a film.", "series": "Quadrupole couplings: single H atoms in oxygen vacancies in amorphous In–Ga oxide (In:Ga = 2:1)", "cell": {"name": "cell 3, site 146", "atoms_with_no_defect": "In48 Ga24 O108", "side_Å": 13.19, "film's_density_g/cm³": 6.44}, "charge": "+1", "hydrogen_is": "H on metal", "metals_about_the_vacant_site_in_the_perfect_film": "In4", "atoms_within_4_Å_of_the_defect_or_described_below,_by_their_numbers_in_this_cell,_xyz_in_Å": "the vacant site: 0.22 -0.16 -0.19; H 179: 0.00 0.00 0.00; In 22: -1.25 1.43 0.02; In 42: -0.95 -1.62 -1.29; In 0: 0.98 -0.65 2.01; In 21: 2.23 -0.46 -1.77; O 153: 1.56 1.31 1.63; O 84: -1.63 0.29 -2.03; O 131: 2.74 -0.91 0.27; O 175: -1.68 -1.99 0.68; O 169: 0.55 -1.20 -2.83; O 93: -2.25 0.43 1.85; O 76: 2.49 1.55 -1.22; O 90: 0.19 -3.30 -0.81; O 89: 0.63 -2.66 2.00; O 107: -0.32 3.09 -1.25; O 117: -0.62 2.97 1.49; In 37: 3.44 1.17 0.76; O 134: 0.12 0.50 3.63; O 136: -3.43 1.41 -0.29; Ga 64: -0.63 -3.58 1.00; Ga 59: 0.48 2.24 2.97; Ga 65: -3.19 -1.46 1.61; In 44: -0.57 0.40 -3.95; Ga 60: 1.59 2.91 -2.24; O 142: 0.78 1.91 -3.54", "nuclei": [{"nucleus": "²H of atom 179", "is": "an H on metal", "neighbours_(and_how_many_O_each_metal_has)": "In at 1.90 Å (5 O), In at 2.29 Å (5 O), In at 2.33 Å (5 O); nearest O at 2.61 and 2.62 Å", "C_Q_MHz": {"r²SCAN": 0.031, "LAK": 0.033, "HSE06": 0.032}, "η": {"r²SCAN": 0.61, "LAK": 0.62, "HSE06": 0.61}}, {"nucleus": "¹⁷O of atom 153", "is": "the most changed O within 4 Å", "neighbours_(and_how_many_O_each_metal_has)": "Ga at 1.96 Å (5 O), In at 2.08 Å (6 O), In at 2.08 Å (5 O)", "from_the_defect_Å": 2.61, "in_the_perfect_film": "Ga at 1.92 Å (5 O), In at 2.06 Å (6 O), In at 2.13 Å (6 O)", "moved_from_there_Å": 0.15, "in_the_perfect_film_in_r²SCAN": {"C_Q_MHz": 4.71, "η": 0.38}, "C_Q_MHz": {"r²SCAN": 5.07, "LAK": 4.69, "HSE06": 5.32}, "η": {"r²SCAN": 0.1, "LAK": 0.12, "HSE06": 0.09}}, {"nucleus": "¹¹⁵In of atom 22", "is": "the nearest metal to an H on metal", "neighbours": "O at 2.20, 2.22, 2.29, 2.31 and 2.38 Å; H at 1.90 Å; nearest metal Ga at 3.31 Å", "from_the_defect_Å": 1.9, "in_the_perfect_film": "O at 2.13, 2.22, 2.25, 2.26, 2.34 and 2.38 Å; nearest metal In at 3.28 Å", "moved_from_there_Å": 0.09, "in_the_perfect_film_in_r²SCAN": {"C_Q_MHz": -94, "η": 0.43}, "C_Q_MHz": {"r²SCAN": -72, "LAK": -73, "HSE06": -74}, "η": {"r²SCAN": 0.84, "LAK": 0.81, "HSE06": 0.86}}], "other_atoms_within_4_Å": {"columns": "the atom (and its neighbours), its distance from the defect in Å, C_Q in MHz in the perfect film in r²SCAN, the same here in r²SCAN, LAK and HSE06, and η here in r²SCAN", "rows": ["In 42 (5 O and 1 H, was 6 O) 2.17 121 261 259 275 0.66", "In 0 (5 O and 1 H, was 6 O) 2.33 313 -414 -411 -440 0.76", "In 21 (5 O, was 6 O) 2.58 -194 -250 -248 -264 0.67", "O 84 (In4) 2.62 2.02 -1.19 -1.19 -1.20 0.78", "O 131 (In3Ga) 2.67 -2.60 2.93 2.77 3.04 0.77", "O 175 (InGa2) 2.70 5.77 5.51 5.25 5.69 0.55", "O 169 (In4) 2.86 2.70 2.96 2.82 3.09 0.78", "O 93 (In3Ga) 2.95 -1.25 -1.33 -1.24 -1.43 0.66", "O 76 (In3Ga) 3.03 2.88 2.96 2.82 3.03 0.69", "O 90 (In2Ga) 3.20 3.51 3.84 3.55 4.00 0.89", "O 89 (In2Ga) 3.35 5.30 5.59 5.09 5.92 0.49", "O 107 (In2Ga2) 3.35 3.16 3.03 2.94 3.07 0.96", "O 117 (In3Ga) 3.38 -1.64 -1.64 -1.59 -1.68 0.88", "In 37 (6 O) 3.62 -168 -158 -158 -168 0.71", "O 134 (In3Ga) 3.67 -1.40 -1.44 -1.49 -1.37 0.44", "O 136 (In3Ga) 3.72 -1.44 -1.37 -1.34 -1.40 0.62", "Ga 64 (6 O) 3.72 -13.0 -12.1 -12.3 -12.3 0.74", "Ga 59 (5 O) 3.75 15.1 11.8 11.9 12.1 0.56", "Ga 65 (5 O) 3.86 -26.7 -22.9 -23.1 -23.8 0.65", "In 44 (6 O) 3.89 -94 -116 -115 -122 0.65", "Ga 60 (5 O) 3.95 -26.4 -27.9 -28.2 -29.0 0.21", "O 142 (In2Ga) 3.98 -4.09 -3.99 -3.69 4.22 0.98"]}, "run_times": ["r²SCAN ground state, with core levels and field gradients, in VASP, 2 runs (180 atoms): 589 to 1,109 s each on 16 vCPUs (AMD EPYC, Intel Xeon).", "LAK ground state, with core levels and field gradients, in VASP (180 atoms): 766 s on 16 vCPUs (Intel Xeon).", "HSE06 ground state, with core levels and field gradients, in VASP (180 atoms): 3,891 s on 16 vCPUs (AMD EPYC)."]}